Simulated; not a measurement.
{"formula": "ZnBrCl", "space_group": "Cmc2_1", "property": "Bader charges", "method": {"name": "r²SCAN+rVV10, with Bader's analysis of the density", "program": "our DFT code", "known_error": "In our tests on over 100 crystals, our DFT code's and VASP's mean charges of an element differed by 0.01 e in the median, and by about 0.3 e at most, in perchlorates, where our DFT code's match a calculation with all the electrons."}, "notes": ["A Bader charge is not an oxidation state: in a salt it's usually smaller, and in an alloy it also counts how the atoms share the space.", "Our own script averages the atoms' charges, and gives any maximum of the density on a bond between two like atoms of a non-metal or metalloid to those atoms.", "The remaining notes are on the crystal's structure and ground state.", "The gap of a halide in r²SCAN+rVV10 is typically 25 to 35% too narrow, by our tests."], "caution": "The crystal's structure or ground state is in some doubt; see the notes after the results.", "structure": {"cell": {"a": 3.799, "b": 14.232, "c": 5.986}, "sites": [["Zn", "4a", 0, 0.0815, 0], ["Br", "4a", 0, 0.3278, 0.3805], ["Cl", "4a", 0, 0.0697, 0.3811]], "relaxed_in": "r²SCAN+rVV10", "starting_structure": "a calculated one from the Alexandria database"}, "values": {"mean_charges_e": {"Zn": 1.11, "Br": -0.5, "Cl": -0.6}, "mean_basin_volumes_Å3": {"Zn": 12.8, "Br": 37.3, "Cl": 30.4}}, "ground_state": {"method": "r²SCAN+rVV10", "program": "our DFT code", "energy_above_hull_meV_per_atom": 3, "magnetic_order": "none"}, "notes_on_the_results": {"notes": ["The remaining notes are on the crystal's structure and ground state.", "The crystal's relaxation began in space group P2_1 with 6 atoms in the primitive cell, and ended within 0.03 Å of the higher symmetry of space group Cmc2_1.", "Learned potentials relaxed some other structures of this formula and put them higher, and DFT didn't calculate them, so one may still be lower."]}, "run_times": {"this_property": ["Our DFT code, r²SCAN+rVV10 single point with Bader charges (6 atoms, 240 k-points): 32 s on 4 vCPUs (Intel Xeon)."]}}